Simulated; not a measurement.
{"formula": "Cu3Mn4O12", "space_group": "Immm", "property": "magnetic ground state among collinear orders", "method": {"name": "r²SCAN+U (U = 3 eV on Cu and 1.7 eV on Mn)", "program": "dft", "known_error": "On oxides and halides with a U in our tests, it told rightly whether a magnet has a net moment or is an antiferromagnet in 158 of 184, missed measured ordered moments by 0.3 μB on average, and gave an order to 10 of 11 that really have none. Its competing phases and elements may have used any of our builds. Put on one zero, their energies agreed within 0.13 meV per atom in nine of ten, but about one magnetic run in fifty ended in another state."}, "notes": ["The moments are spins alone, and a site's is that within a sphere whose radius is about 0.4 of its atom's shortest bond.", "A label such as Cu2 counts that element's sites, in the structure's order.", "The polarisation is averaged over about 0.1 eV.", "Moments that are too large can reverse the polarisation's sign, as they do in iron.", "With a U, an order of the d orbitals can distort a crystal far more than it really does."], "caution": "Some of these results are doubtful; see the notes after them.", "structure": {"cell": {"a": 7.034, "b": 7.153, "c": 7.163}, "sites": [["Cu", "2a", 0, 0, 0], ["Cu", "2b", 0, 0.5, 0.5], ["Cu", "2c", 0.5, 0.5, 0], ["Mn", "8k", 0.25, 0.25, 0.25], ["O", "8l", 0, 0.3127, 0.3084], ["O", "8m", 0.1886, 0, 0.3205], ["O", "8n", 0.1839, 0.1829, 0]], "relaxed_in": "r²SCAN+U (U = 3 eV on Cu and 1.7 eV on Mn)", "starting_structure": "a calculated one from the Alexandria database"}, "values": {"magnetic_order": "ferrimagnetic", "kind_of_order_is_decided_in_this_method": true, "net_moment_μB_per_formula_unit": 0.97, "magnetisation_T": 0.063, "site_moments_μB": {"Cu2": 0.65, "Mn": [2.51, -2.47], "O1": 0.05}, "spin_polarisation_at_fermi_level_percent": 67, "list_of_orders": [{"order": "the ground state's order (spins opposed in 2/3 of the Mn–Mn pairs at 3.57 Å and 2/3 at 5.05 Å)", "energy_meV_per_magnetic_atom": -32}, {"order": "spins opposed in half of the Mn–Mn pairs at 3.57 Å and half at 5.05 Å", "energy_meV_per_magnetic_atom": -29}, {"order": "spins opposed in all of the Mn–Mn pairs at 3.57 Å and none at 5.05 Å", "energy_meV_per_magnetic_atom": -26}, {"order": "spins opposed in 1/3 of the Mn–Mn pairs at 3.57 Å and 2/3 at 5.05 Å", "energy_meV_per_magnetic_atom": -16.2}, {"order": "parallel spins", "energy_meV_per_magnetic_atom": 0}]}, "ground_state": {"method": "r²SCAN+U", "program": "dft", "energy_above_hull_meV_per_atom": 78}, "notes_on_the_results": {"notes": ["By their coarse meshes of k-points, the list's energies can be several meV off.", "The crystal's relaxation began in space group Im-3 with 19 atoms in the primitive cell, and didn't keep that symmetry.", "Spins are opposed in half of the Cu2–Mn pairs at 3.08 Å and in all of the Mn–Mn pairs at 3.52 Å. The pairs that O bridges at over 140° are Mn–O–Mn at 3.52 Å (142°), all opposed.", "This is the lowest state found from 15 collinear starts. The list's distances and energies, per magnetic atom, are from rougher runs with fewer k-points, on the structure relaxed from parallel spins. With the two compared states relaxed and with the full k-points, this state lies 40 meV per magnetic atom below the state whose large Mn spins are parallel. The list leaves out further states, from −22 up. The atoms that count as magnetic here are 1/3 of the Cu and all of the Mn.", "The electrons with a U may settle in several states, and this is the lowest that a search found in this cell. The orbitals with a U have less symmetry than the starting structure, and the atoms were free to follow.", "It isn't a half-metal: the minority spin has a gap of 0.52 eV, but the Fermi level lies 0.09 eV above it.", "The crystal comes out as a metal with its U, which suits insulators: a U favours moments, and an order of charges or orbitals that would open a gap can be missed."]}}